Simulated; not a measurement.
{"formula": "Ba3InGa2O8", "space_group": "C2/m", "property": "relaxed structure and formation energy", "method": {"name": "r²SCAN", "program": "dft", "known_error": "On oxides and halides in our tests, it missed measured formation enthalpies by 0.07 eV per atom and volumes by 1% on average. Its competing phases and elements may have used any of our builds. Put on one zero, their energies agreed within 0.13 meV per atom in nine of ten, but about one magnetic run in fifty ended in another state."}, "notes": ["A learned potential took the relaxation's first steps, and DFT finished it. No distortion of lower symmetry was looked for, except any that an order of spins or orbitals brings, so the crystal may be unstable against one.", "The hull is built from a list of measured and predicted phases of these elements, in the same method. Most of those were relaxed by a learned potential and then loosely by DFT, which in a few left the potential's cell as it was.", "A label such as Ba1 counts that element's sites, in the structure's order.", "The formation energy is relative to bcc Ba, tetragonal In, α-Ga and O₂ molecules.", "Our list of phases has no other structure of this formula, so none was compared.", "Where the moments lie on non-metals, the gap in r²SCAN can be far narrower than a hybrid functional's.", "r²SCAN can choose the wrong magnetic order, or give one to a crystal that really has none."], "caution": "Some of these results are doubtful; see the notes after them.", "values": {"formation_energy_eV_per_atom": -2.355, "energy_above_hull_meV_per_atom": 73, "cohesive_energy_eV_per_atom": 4.99, "band_gap_eV": 1.23, "gap_is_direct": false, "least_direct_gap_eV": 1.28, "density_g_per_cm3": 5.97, "volume_Å3_per_atom": 15.78, "magnetic_order": "ferromagnetic", "kind_of_order_is_decided_in_this_method": false, "net_moment_μB_per_formula_unit": 1.0, "dimensions_of_bonding": 3, "is_polar": false, "nearest_neighbours_Å": {"Ga–O": 1.83, "In–O": 2.14, "Ba–O": 2.55}, "neighbours": {"Ba1": "10 O (2 at 2.74, 4 at 3.03 and 4 at 3.14 Å)", "Ba2": "9 O at 2.55 to 3.04 Å [1 more O at 3.42 Å]", "In": "6 O (4 at 2.14 and 2 at 2.22 Å) [InO₆ octahedron, angles 85 to 95°]", "Ga": "4 O (1 at 1.83 and 3 at 1.84 Å) [GaO₄ tetrahedron, angles 106 to 114°]", "O1": "1 Ga at 1.84 Å, 1 In at 2.22 Å (Ga–O–In 146°) and 3 Ba (1 at 2.74 and 2 at 2.95 Å)", "O2": "1 Ga at 1.83 Å and 3 Ba (1 at 2.55 and 2 at 3.14 Å)", "O3": "1 Ga at 1.84 Å, 1 In at 2.14 Å (Ga–O–In 169°) and 4 Ba at 2.82 to 3.04 Å"}, "shortest_distances_of_other_pairs_Å": {"Ba–Ga": 3.22, "Ba–In": 3.54, "In–Ga": 3.88}, "lowest_mixture_of_other_formulas": [{"formula": "Ba2InGaO5", "space_group": "Imma", "share_of_atoms": 0.514, "formation_energy_eV_per_atom": -2.473, "structure_is_from": "the Materials Project"}, {"formula": "Ba3Ga4O9", "space_group": "P-1", "share_of_atoms": 0.343, "formation_energy_eV_per_atom": -2.528, "structure_is_from": "the Materials Project"}, {"formula": "BaO2", "space_group": "I4/mmm", "share_of_atoms": 0.107, "formation_energy_eV_per_atom": -2.087, "structure_is_from": "the Materials Project"}, {"formula": "In2O3", "space_group": "Ia-3", "share_of_atoms": 0.036, "formation_energy_eV_per_atom": -1.851, "structure_is_from": "the Materials Project"}], "energy_above_that_mixture_meV_per_atom": 73}, "structure": {"cell": {"a": 10.165, "b": 5.835, "c": 7.467, "beta": 93.72}, "sites": [["Ba", "2a", 0, 0, 0], ["Ba", "4i", 0.3334, 0, 0.3398], ["In", "2c", 0, 0, 0.5], ["Ga", "4i", 0.3388, 0, 0.7707], ["O", "4i", 0.1597, 0, 0.7173], ["O", "4i", 0.3868, 0, 0.0111], ["O", "8j", 0.0951, 0.2473, 0.3404]], "relaxed_in": "r²SCAN", "before_relaxation": {"source": "a calculated one from the Alexandria database", "space_group": "P-3m1", "cell": {"a": 5.916, "c": 7.618}, "sites": [["Ba", "1a", 0, 0, 0], ["Ba", "2d", "1/3", "2/3", 0.3447], ["In", "1b", 0, 0, 0.5], ["Ga", "2d", "1/3", "2/3", 0.7767], ["O", "2d", "1/3", "2/3", 0.0144], ["O", "6i", 0.166, 0.834, 0.6788]]}}, "notes_on_the_results": {"notes": ["The crystal's relaxation began in space group P-3m1 with 14 atoms in the primitive cell, and didn't keep that symmetry.", "Through its 10 O, Ba1 shares faces with 4 Ba and 2 In, edges with 4 Ba and 4 Ga, and corners with 4 Ba and 2 Ga. Through its 9 O, Ba2 shares faces with 3 Ba and 2 In, edges with 3 Ba, 1 In and 4 Ga, and corners with 8 Ba and 1 Ga. Through its 6 O, In shares faces with 6 Ba, edges with 2 Ba, and corners with 6 Ga. Through its 4 O, Ga shares edges with 6 Ba, and corners with 2 Ba and 3 In.", "The magnetic order is undecided, since the lowest states are too close to rank with confidence.", "The gap depends on the order: in r²SCAN and on the same k-points, another state, with opposed spins and no net moment, has a gap that is 0.09 eV wider.", "The band gap is indirect, from a point near k = (0.33, 0, −0.33) to the zone-boundary point k = (1, 0, 0). Both edges of the gap belong to the minority spin. The least direct gap within one spin lies at a point near k = (0.75, 0, −0.26). Here k is in the reciprocal axes of the conventional cell."]}, "run_times": {"relaxation_and_ground_state": ["The learned potential PET-MAD, first guess at the structure, which DFT may not use (14 atoms): 21 s on 4 vCPUs (AMD EPYC).", "r²SCAN single point, 4 runs (14 atoms): from 11 s (144 k-points, light settings) to 32 s (144 k-points, spin-polarised, light settings) on 4 vCPUs (AMD EPYC), summing to 73 s.", "r²SCAN single point, 12 runs (spin-polarised): from 10 s (28 atoms, 72 k-points, light settings) to 57 s (28 atoms, 288 k-points) on 16 vCPUs (AMD EPYC), summing to 3.7 min.", "r²SCAN relaxation, 2 runs (spin-polarised): 16 s (14 atoms, 240 k-points, 6 steps) and 70 s (28 atoms, 96 k-points, 13 steps) on 16 vCPUs (AMD EPYC).", "r²SCAN single point with band energies, 3 runs (14 atoms, 180 k-points, spin-polarised): from 13 s (bands at 30 k-points) to 20 s (bands at 91 k-points) on 16 vCPUs (AMD EPYC), summing to 50 s.", "Together these used 1.7 vCPU-hours."]}}